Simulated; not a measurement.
{"series": "Core levels after adsorption of SiH4 on hydroxylated crystalline oxides", "what_changes": "the oxide", "about": "These values are gathered from the members' own records, and the series may have further members that aren't given here. A pair of members is compared in the methods that have both. The methods disagree on it if two put it in opposite orders, each by more than any stated margin, and it's otherwise too close to tell if one is within that margin. Signs are counted likewise. A percentage is null where the mean size is within the margin. Agreement between methods doesn't show that they're right.", "quantities": [{"quantity": "Si 2p3/2 binding energy from the clean face's vacuum level, in eV", "methods_and_checks": ["Plane-wave PAW DFT in VASP 6.6.1, as the difference of total energies with and without a core hole, corrected on a surface for the hole's periodic images. Each functional takes the same structure, which r²SCAN+rVV10 in our DFT code relaxed, mostly from a learned potential's proposal. Each element's binding energies are tied to one measured line, so the functionals' agreement on their size shows little, and it's their changes between members that test them. The runs have a frozen core, and on our test molecules r²SCAN's 2p shifts of Al, Si, P and S were on average 6 to 7% larger than all-electron PySCF's, by up to 0.6 eV, and some metals' were off by as large a share or more. A small shift whose initial- and final-state parts nearly cancel can be off by a larger one. A member with unlike atoms of an element gives the sort that its note names. Unless the quantity names an element, that atom can be of another element from one member to the next, as the one that binds comes first. Outside metals each face has its own zero, its vacuum level, so a change of binding energy between faces includes that of their potentials, and spectra wouldn't show it as it stands. Members can differ in their site and coverage, and their own records have the known errors."], "members": [{"member": "hydroxylated wurtzite ZnO(0001), with 5.6 bridging OH per nm²", "note": "2p3/2 of Si in SiH4, bonded to 4 H, and to O of the surface; its own record has a doubt; its sort is unchecked against measurements", "r²SCAN": 104.25, "HSE06": 104.35, "PBEsol": 104.14}, {"member": "hydroxylated monoclinic ZrO₂(-111), with 4.5 bridging OH per nm²", "note": "2p3/2 of Si in SiH4, bonded to 4 H, and to 2 O of the surface; its sort is unchecked against measurements", "r²SCAN": 105.22, "HSE06": 105.3, "PBEsol": 105.14}, {"member": "hydroxylated monoclinic HfO₂(-111), with 2.3 terminal OH and 2.3 bridging OH per nm²", "note": "2p3/2 of Si in SiH4, bonded to 4 H, and to O of the surface; its sort is unchecked against measurements", "r²SCAN": 105.97, "HSE06": 106.06, "PBEsol": 105.87}], "agreement": {"margin": 0.1, "all methods": {"on_each_member's_sign": {"agree": 3, "disagree": 0}, "on_each_pair's_order": {"agree": 3, "disagree": 0}}, "HSE06 against r²SCAN": {"on_each_member's_sign": {"agree": 3, "disagree": 0}, "on_each_pair's_order": {"agree": 3, "disagree": 0}, "mean_difference": 0.09, "mean_absolute_difference_as_percent_of_the_mean_size": 0.1, "mean_absolute_difference_in_changes_between_members_as_percent_of_their_mean_size": 1.2}, "PBEsol against r²SCAN": {"on_each_member's_sign": {"agree": 3, "disagree": 0}, "on_each_pair's_order": {"agree": 3, "disagree": 0}, "mean_difference": -0.0967, "mean_absolute_difference_as_percent_of_the_mean_size": 0.1, "mean_absolute_difference_in_changes_between_members_as_percent_of_their_mean_size": 1.7}}}, {"quantity": "shift from free SiH4's Si bonded to 4 H, in eV", "methods_and_checks": ["Plane-wave PAW DFT in VASP 6.6.1, as the difference of total energies with and without a core hole, corrected on a surface for the hole's periodic images. Each functional takes the same structure, which r²SCAN+rVV10 in our DFT code relaxed, mostly from a learned potential's proposal. Each element's binding energies are tied to one measured line, so the functionals' agreement on their size shows little, and it's their changes between members that test them. The runs have a frozen core, and on our test molecules r²SCAN's 2p shifts of Al, Si, P and S were on average 6 to 7% larger than all-electron PySCF's, by up to 0.6 eV, and some metals' were off by as large a share or more. A small shift whose initial- and final-state parts nearly cancel can be off by a larger one. A member with unlike atoms of an element gives the sort that its note names. Unless the quantity names an element, that atom can be of another element from one member to the next, as the one that binds comes first. Outside metals each face has its own zero, its vacuum level, so a change of binding energy between faces includes that of their potentials, and spectra wouldn't show it as it stands. Members can differ in their site and coverage, and their own records have the known errors."], "members": [{"member": "hydroxylated wurtzite ZnO(0001), with 5.6 bridging OH per nm²", "note": "2p3/2 of Si in SiH4, bonded to 4 H, and to O of the surface; counted from free SiH4's Si bonded to 4 H; its own record has a doubt; its sort is unchecked against measurements", "r²SCAN": -2.85, "HSE06": -2.75, "PBEsol": -2.96}, {"member": "hydroxylated monoclinic ZrO₂(-111), with 4.5 bridging OH per nm²", "note": "2p3/2 of Si in SiH4, bonded to 4 H, and to 2 O of the surface; counted from free SiH4's Si bonded to 4 H; its sort is unchecked against measurements", "r²SCAN": -1.88, "HSE06": -1.8, "PBEsol": -1.96}, {"member": "hydroxylated monoclinic HfO₂(-111), with 2.3 terminal OH and 2.3 bridging OH per nm²", "note": "2p3/2 of Si in SiH4, bonded to 4 H, and to O of the surface; counted from free SiH4's Si bonded to 4 H; its sort is unchecked against measurements", "r²SCAN": -1.13, "HSE06": -1.04, "PBEsol": -1.23}], "agreement": {"margin": 0.1, "all methods": {"on_each_member's_sign": {"agree": 3, "disagree": 0}, "on_each_pair's_order": {"agree": 3, "disagree": 0}}, "HSE06 against r²SCAN": {"on_each_member's_sign": {"agree": 3, "disagree": 0}, "on_each_pair's_order": {"agree": 3, "disagree": 0}, "mean_difference": 0.09, "mean_absolute_difference_as_percent_of_the_mean_size": 4.6, "mean_absolute_difference_in_changes_between_members_as_percent_of_their_mean_size": 1.2}, "PBEsol against r²SCAN": {"on_each_member's_sign": {"agree": 3, "disagree": 0}, "on_each_pair's_order": {"agree": 3, "disagree": 0}, "mean_difference": -0.0967, "mean_absolute_difference_as_percent_of_the_mean_size": 4.9, "mean_absolute_difference_in_changes_between_members_as_percent_of_their_mean_size": 1.7}}}, {"quantity": "shift from the substrate's own line, of a surface atom that the species has changed, in eV", "methods_and_checks": ["Plane-wave PAW DFT in VASP 6.6.1, as the difference of total energies with and without a core hole, corrected on a surface for the hole's periodic images. Each functional takes the same structure, which r²SCAN+rVV10 in our DFT code relaxed, mostly from a learned potential's proposal. Each element's binding energies are tied to one measured line, so the functionals' agreement on their size shows little, and it's their changes between members that test them. The runs have a frozen core, and on our test molecules r²SCAN's 2p shifts of Al, Si, P and S were on average 6 to 7% larger than all-electron PySCF's, by up to 0.6 eV, and some metals' were off by as large a share or more. A small shift whose initial- and final-state parts nearly cancel can be off by a larger one. A member with unlike atoms of an element gives the sort that its note names. Unless the quantity names an element, that atom can be of another element from one member to the next, as the one that binds comes first. Outside metals each face has its own zero, its vacuum level, so a change of binding energy between faces includes that of their potentials, and spectra wouldn't show it as it stands. Members can differ in their site and coverage, and their own records have the known errors."], "members": [{"member": "hydroxylated wurtzite ZnO(0001), with 5.6 bridging OH per nm²", "note": "1s of surface O bonded to H and Zn, and to Si of the species; its own record has a doubt; its sort is unchecked against measurements. Its polar slab has a field that, by a PBEsol test of one ending, lowers the top's lines against the substrate's own by roughly 0.2 eV, which can be most of a shift.", "r²SCAN": 1.81, "HSE06": 1.92, "PBEsol": 1.6}, {"member": "hydroxylated monoclinic ZrO₂(-111), with 4.5 bridging OH per nm²", "note": "1s of surface O bonded to 3 Zr, and to Si of the species; its sort is unchecked against measurements", "r²SCAN": 0.28, "HSE06": 0.32, "PBEsol": 0.28}, {"member": "hydroxylated monoclinic HfO₂(-111), with 2.3 terminal OH and 2.3 bridging OH per nm²", "note": "1s of surface O bonded to 3 Hf, and to Si of the species; its sort is unchecked against measurements", "r²SCAN": 0.94, "HSE06": 0.94, "PBEsol": 0.86}], "agreement": {"margin": 0.1, "all methods": {"on_each_member's_sign": {"agree": 3, "disagree": 0}, "on_each_pair's_order": {"agree": 3, "disagree": 0}}, "HSE06 against r²SCAN": {"on_each_member's_sign": {"agree": 3, "disagree": 0}, "on_each_pair's_order": {"agree": 3, "disagree": 0}, "mean_difference": 0.05, "mean_absolute_difference_as_percent_of_the_mean_size": 5.0, "mean_absolute_difference_in_changes_between_members_as_percent_of_their_mean_size": 7.2}, "PBEsol against r²SCAN": {"on_each_member's_sign": {"agree": 3, "disagree": 0}, "on_each_pair's_order": {"agree": 3, "disagree": 0}, "mean_difference": -0.0967, "mean_absolute_difference_as_percent_of_the_mean_size": 9.6, "mean_absolute_difference_in_changes_between_members_as_percent_of_their_mean_size": 13.7}}}]}